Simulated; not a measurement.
{"formula": "InZrSe2", "space_group": "P-3m1", "property": "Bader charges", "method": {"name": "r²SCAN+rVV10, with Bader's analysis of the density", "program": "our DFT code", "known_error": "In our tests on over 100 crystals, our DFT code's and VASP's mean charges of an element differed by 0.01 e in the median, and by about 0.3 e at most, in perchlorates, where our DFT code's match a calculation with all the electrons."}, "notes": ["A Bader charge is not an oxidation state: in a salt it's usually smaller, and in an alloy it also counts how the atoms share the space.", "Our own script averages the atoms' charges, and gives any maximum of the density on a bond between two like atoms of a non-metal or metalloid to those atoms.", "Electrons between the atoms, as in an electride, count as an atom's unless the density has a maximum there."], "values": {"mean_charges_e": {"In": 0.49, "Zr": 1.86, "Se": -1.17}, "mean_basin_volumes_Å3": {"In": 28.3, "Zr": 13.8, "Se": 28.9}}, "structure": {"cell": {"a": 3.721, "c": 8.333}, "sites": [["In", "1a", 0, 0, 0], ["Zr", "1b", 0, 0, 0.5], ["Se", "2d", "1/3", "2/3", 0.3026]], "relaxed_in": "r²SCAN+rVV10", "starting_structure": "a calculated one from the Alexandria database"}, "ground_state": {"method": "r²SCAN+rVV10", "program": "our DFT code", "energy_above_hull_meV_per_atom": 45, "magnetic_order": "none"}, "run_times": {"this_property": ["Our DFT code, r²SCAN+rVV10 single point with Bader charges (4 atoms, 2,592 k-points): 26 s on 4 vCPUs (AMD EPYC)."]}}